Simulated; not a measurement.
{"formula": "Li2USeS2", "space_group": "C2/m", "property": "relaxed structure and formation energy", "method": {"name": "r²SCAN", "program": "dft", "known_error": "On compounds of Pa to Cm in our tests, with or without rVV10, it missed over 50 measured formation enthalpies by 0.07 to 0.08 eV per atom and 147 volumes by 2.2% on average. Its competing phases and elements may have used any of our builds. Put on one zero, their energies agreed within 0.13 meV per atom in nine of ten, but about one magnetic run in fifty ended in another state."}, "notes": ["A learned potential took the relaxation's first steps, and DFT finished it. No distortion of lower symmetry was looked for, except any that an order of spins or orbitals brings, so the crystal may be unstable against one.", "The values with spin–orbit coupling rest on a further run, with no atom moved and the spins started along c. All the others leave it out. With Pa to Cm we haven't tested the coupling's effect on the formation energy against measurement, and it can differ much between functionals and between programs.", "The hull is built from a list of measured and predicted phases of these elements, in the same method. Most of those were relaxed by a learned potential and then loosely by DFT, which in a few left the potential's cell as it was.", "In our tests the cohesive energies of Th to Cm missed by up to 1 eV per atom.", "A label such as Li1 counts that element's sites, in the structure's order.", "The formation energy is relative to bcc Li, α-U, trigonal Se and orthorhombic S₈.", "Our list of phases has no other structure of this formula, so none was compared.", "A partly filled 5f shell has several states in r²SCAN, and a calculation can end in one that is up to 0.1 eV per atom above the lowest, with another gap and another ranking of the magnetic orders.", "The moments on uranium are the spins alone, without the orbital moment, which opposes the spin and is usually as large or larger. The real moments on uranium, and their order, may be quite different, or they may vanish.", "Uranium has no stable isotope, so this crystal is radioactive.", "r²SCAN can give a metal moments that are too large, or that the real one lacks, and can choose the wrong order."], "caution": "Some of these results are doubtful; see the notes after them.", "values": {"formation_energy_eV_per_atom": -1.638, "energy_above_hull_meV_per_atom": 0, "cohesive_energy_eV_per_atom": 4.48, "band_gap_eV": 0.0, "states_at_fermi_level_per_eV_per_atom": 0.11, "unenhanced_sommerfeld_coefficient_mJ_per_K2_per_mol_of_atoms": 0.26, "density_g_per_cm3": 5.17, "volume_Å3_per_atom": 21.13, "magnetic_order": "ferromagnetic", "kind_of_order_is_decided_in_this_method": false, "net_moment_μB_per_formula_unit": 2.0, "formation_energy_with_spin_orbit_eV_per_atom": -1.642, "band_gap_with_spin_orbit_eV": 0.0, "states_at_fermi_level_with_spin_orbit_per_eV_per_atom": 0.15, "dimensions_of_bonding": 3, "is_polar": false, "nearest_neighbours_Å": {"Li–S": 2.65, "Li–Se": 2.69, "U–S": 2.69}, "neighbours": {"Li1": "2 Se at 2.69 Å and 4 S at 2.83 Å [LiSe₂S₄ octahedron, angles 87 to 93°]", "Li2": "2 Se at 2.81 Å and 4 S at 2.82 Å [LiSe₂S₄ octahedron, angles 86 to 94°]", "Li3": "4 S (2 at 2.65 and 2 at 2.81 Å) and 2 Se at 2.83 Å [LiS₄Se₂ octahedron, angles 84 to 94°]", "U": "4 S at 2.69 Å and 2 Se at 2.83 Å [US₄Se₂ octahedron]", "Se": "4 Li (1 at 2.69, 1 at 2.81 and 2 at 2.83 Å) and 2 U at 2.83 Å", "S": "4 Li at 2.65 to 2.83 Å and 2 U at 2.69 Å"}, "shortest_distances_of_other_pairs_Å": {"Li–U": 3.79, "Li–Li": 3.84, "U–U": 3.9}, "lowest_mixture_of_other_formulas": [{"formula": "Li2US3", "space_group": "C2/m", "share_of_atoms": 0.5, "formation_energy_eV_per_atom": -1.695, "structure_is_from": "the Materials Project"}, {"formula": "Li2Se", "space_group": "Fm-3m", "share_of_atoms": 0.25, "formation_energy_eV_per_atom": -1.429, "structure_is_from": "the Materials Project"}, {"formula": "USeS", "space_group": "Pnma", "share_of_atoms": 0.25, "formation_energy_eV_per_atom": -1.728, "structure_is_from": "the Materials Project"}], "energy_above_that_mixture_meV_per_atom": -1}, "structure": {"cell": {"a": 6.814, "b": 11.936, "c": 6.626, "beta": 109.81}, "sites": [["Li", "2a", 0, 0, 0], ["Li", "2d", 0, 0.5, 0.5], ["Li", "4g", 0, 0.3241, 0], ["U", "4h", 0, 0.1704, 0.5], ["Se", "4i", 0.2497, 0, 0.7607], ["S", "8j", 0.2459, 0.1726, 0.2568]], "relaxed_in": "r²SCAN", "before_relaxation": {"source": "a calculated one, made by putting other elements into a structure from the Materials Project or the Crystallography Open Database and relaxing it with the learned potential PET-OMat", "space_group": "C2/m", "cell": {"a": 6.76, "b": 11.795, "c": 6.622, "beta": 109.86}, "sites": [["Li", "2a", 0, 0, 0], ["Li", "2d", 0, 0.5, 0.5], ["Li", "4g", 0, 0.3224, 0], ["U", "4h", 0, 0.1707, 0.5], ["Se", "4i", 0.2531, 0, 0.7616], ["S", "8j", 0.246, 0.1713, 0.2554]]}}, "notes_on_the_results": {"notes": ["The states at the Fermi level are averaged over about 0.1 eV. Its bands overlap so little that this average may be what gives it most of them, so they and the Sommerfeld coefficient are only rough.", "Through their 2 Se and 4 S, Li1 and Li3 each share edges with 8 Li and 4 U, and corners with 2 Li (Li–Se/S–Li 175 to 178°) and 4 U. Through its 2 Se and 4 S, Li2 shares edges with 6 Li and 6 U, and corners with 6 Li (Li–S/Se–Li 175 to 178°). Through its 2 Se and 4 S, U shares edges with 9 Li and 3 U, and corners with 6 Li.", "The magnetic order is undecided, since the lowest states are too close to rank with confidence.", "Any gap is under 0.05 eV, as the valence and conduction bands touch or nearly do. r²SCAN puts the filled 5f levels of uranium too high and the empty ones too low, which can close a gap, and then makes its magnetic order unreliable.", "With spin–orbit coupling it has no gap, as the valence and conduction bands, of both spins together, touch. Without it there is none, as they overlap by at least 0.02 eV.", "Its bands, in r²SCAN, touch or overlap only slightly, and that functional can close a real gap."]}, "run_times": {"relaxation_and_ground_state": ["The learned potential PET-OMat, first guess at the structure, which DFT may not use (12 atoms): 8 s on 4 vCPUs (AMD EPYC).", "r²SCAN single point, 2 runs (12 atoms): 26 s (36 k-points, spin-polarised) and 34 s (135 k-points, light settings) on 4 vCPUs (Intel Xeon).", "r²SCAN single point, 22 runs (spin-polarised): from 10 s (12 atoms, 150 k-points, light settings) to 96 s (12 atoms, 480 k-points) on 16 vCPUs, summing to 7.8 min.", "r²SCAN relaxation (12 atoms, 180 k-points, spin-polarised, 7 steps): 2.2 min on 16 vCPUs (AMD EPYC).", "r²SCAN single point with band energies, 4 runs (12 atoms, 480 k-points, spin-polarised): from 35 s (bands at 27 k-points) to 1.9 min (bands at 15 k-points) on 16 vCPUs, summing to 4.9 min.", "r²SCAN single point with density of states (12 atoms, 80 k-points, 640-point k-mesh for the density of states, spin-polarised): 29 s on 16 vCPUs (AMD EPYC).", "r²SCAN+SOC single point with density of states (12 atoms, 80 k-points, 640-point k-mesh for the density of states): 2.5 min on 16 vCPUs (AMD EPYC).", "r²SCAN+SOC single point with band energies (12 atoms, 80 k-points, bands at 17 k-points): 23 s on 16 vCPUs (AMD EPYC).", "Together these used 5.0 vCPU-hours."]}}